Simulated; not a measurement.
{"material": "amorphous B₀.₅La₀.₅O₀.₉₁N₀.₃₉ on GaN", "family": "amorphous insulators on GaN and silicon carbide", "design": {"channel": "GaN", "host": "B", "guest": "La", "share": 0.5, "nitrogen": 0.3}, "what": "one periodic stack of amorphous B₀.₅La₀.₅O₀.₉₁N₀.₃₉ and GaN(0001), with two interfaces", "formula": "Ga120La25B25H18N142O51", "method": "Quenched from the melt with the learned potential PET-MAD, and partly relaxed in r²SCAN with the channel's inner planes held. The barriers use this stack's line-up, HSE06 edges for the channel, and dielectric-dependent PBE0 edges for the vibrating glass. The channel is two mirrored halves, whose backs are capped with hydrogen and face each other across a gap.", "check_against_measurements": {"summary": "Barriers for holes were compared with 18 photoemission values from three groups, mostly of simple oxides on GaN. A change of insulator within one group's values was 0.63 eV off, against 1.03 eV for predicting no change, but among the metal oxides alone it was hardly better than predicting no change. Barriers for electrons failed the same check (1.6 eV off, no better than no change), and oxynitrides, the interface's own dipole and the other properties are unchecked.", "properties": {"barrier for holes": {"bar": "missed, with an error in a change of 0.63 eV, where 0.5 was allowed and predicting no change gives 1.03", "least_change_taken_as_resolved": "0.65 eV"}}, "failed": {"barrier for electrons": "an error in a change of 1.63 eV, against a bar of 0.50 and 1.60 for predicting no change"}}, "known_limit": "Against 12 measured cases on GaN and SiC, ten of this method's conduction edges were within about 0.8 eV, as often high as low. MgO's was about 3 eV too low, and that of an oxide of Al and Ti 1.5 eV too high. So a change in the barrier for electrons between insulators was no better than predicting none.", "caveats": ["By our own rule, a cell is partly crystallised if its cations' strongest Bragg peak is over half a perfect crystal's. Glassy ones have 0.15 to 0.4 of it, and some lie between.", "The hybrid's gaps of these glasses can miss those of real films by about 2 eV either way. Silica's is 9.9 eV against a measured 8.9 (Afanas'ev and Stesmans, 2000), and MgO's barriers on GaN are 2.3 eV for holes and 0.1 for electrons, against a measured 1.2 and 2.8 (Supardan and colleagues, 2019)."], "against_photoemission": "This very pair wasn't compared. In the check's La₂O₃ on GaN, the barrier for holes is 0.97 eV below one group's measured value. Nitrogen moves the valence edge, and this design may miss by another amount.", "quench_ps": 13.8, "partly_crystallised": false, "strongest_bragg_peak_of_the_cations": 0.17, "barriers_ev": {"electrons": 1.911, "holes": 0.1}, "r2scan_gap_at_one_k_point_ev": 1.424, "largest_force_left_ev_angstrom": 0.107, "structure_from_learned_potential": {"lattice_angstrom": [[9.567, 5.524, 0.0], [-9.567, 5.524, 0.0], [0.0, 0.0, 47.065]], "sites_fractional": [["Ga", 0.0025, 0.5062, 0.5929], ["Ga", 0.171, 0.8337, 0.5943], ["Ga", 0.9971, 0.9967, 0.595], ["Ga", 0.1766, 0.3285, 0.5989], ["Ga", 0.3246, 0.6584, 0.5973], ["Ga", 0.3281, 0.1607, 0.5982], ["Ga", 0.5006, 0.4948, 0.5868], ["Ga", 0.6645, 0.8298, 0.5938], ["Ga", 0.5019, 0.997, 0.5965], ["Ga", 0.6684, 0.3328, 0.5974], ["Ga", 0.8369, 0.6643, 0.5928], ["Ga", 0.8379, 0.1704, 0.5964], ["N", 0.1697, 0.6675, 0.5805], ["N", 0.3376, 0.0009, 0.5826], ["N", 0.1633, 0.1609, 0.5822], ["N", 0.3343, 0.4974, 0.582], ["N", 0.4952, 0.825, 0.5832], ["N", 0.4985, 0.3263, 0.5824], ["N", 0.668, 0.6639, 0.5808], ["N", 0.8303, 0.9996, 0.5819], ["N", 0.6686, 0.1671, 0.5832], ["N", 0.8306, 0.4963, 0.5813], ["N", 0.0025, 0.8327, 0.5814], ["N", 0.0096, 0.3381, 0.584], ["Ga", 0.1675, 0.6672, 0.5399], ["Ga", 0.3342, 0.0005, 0.5412], ["Ga", 0.1666, 0.1664, 0.5411], ["Ga", 0.3306, 0.4996, 0.5402], ["Ga", 0.4985, 0.8321, 0.5412], ["Ga", 0.4996, 0.3293, 0.5402], ["Ga", 0.6682, 0.668, 0.5391], ["Ga", 0.8336, 0.0009, 0.5406], ["Ga", 0.6671, 0.1665, 0.5415], ["Ga", 0.8324, 0.4987, 0.54], ["Ga", 0.0013, 0.8343, 0.5402], ["Ga", 0.0018, 0.3335, 0.5416], ["N", 0.0, 0.5, 0.5274], ["N", 0.1667, 0.8333, 0.5274], ["N", 0.0, 0.0, 0.5274], ["N", 0.1667, 0.3333, 0.5274], ["N", 0.3333, 0.6667, 0.5274], ["N", 0.3333, 0.1667, 0.5274], ["N", 0.5, 0.5, 0.5274], ["N", 0.6667, 0.8333, 0.5274], ["N", 0.5, 0.0, 0.5274], ["N", 0.6667, 0.3333, 0.5274], ["N", 0.8333, 0.6667, 0.5274], ["N", 0.8333, 0.1667, 0.5274], ["Ga", 0.0, 0.5, 0.4858], ["Ga", 0.1667, 0.8333, 0.4858], ["Ga", 0.0, 0.0, 0.4858], ["Ga", 0.1667, 0.3333, 0.4858], ["Ga", 0.3333, 0.6667, 0.4858], ["Ga", 0.3333, 0.1667, 0.4858], ["Ga", 0.5, 0.5, 0.4858], ["Ga", 0.6667, 0.8333, 0.4858], ["Ga", 0.5, 0.0, 0.4858], ["Ga", 0.6667, 0.3333, 0.4858], ["Ga", 0.8333, 0.6667, 0.4858], ["Ga", 0.8333, 0.1667, 0.4858], ["N", 0.1667, 0.6667, 0.4722], ["N", 0.3333, 1.0, 0.4722], ["N", 0.1667, 0.1667, 0.4722], ["N", 0.3333, 0.5, 0.4722], ["N", 0.5, 0.8333, 0.4722], ["N", 0.5, 0.3333, 0.4722], ["N", 0.6667, 0.6667, 0.4722], ["N", 0.8333, 1.0, 0.4722], ["N", 0.6667, 0.1667, 0.4722], ["N", 0.8333, 0.5, 0.4722], ["N", 0.0, 0.8333, 0.4722], ["N", 1.0, 0.3333, 0.4722], ["Ga", 0.1667, 0.6667, 0.4306], ["Ga", 0.3333, 1.0, 0.4306], ["Ga", 0.1667, 0.1667, 0.4306], ["Ga", 0.3333, 0.5, 0.4306], ["Ga", 0.5, 0.8333, 0.4306], ["Ga", 0.5, 0.3333, 0.4306], ["Ga", 0.6667, 0.6667, 0.4306], ["Ga", 0.8333, 1.0, 0.4306], ["Ga", 0.6667, 0.1667, 0.4306], ["Ga", 0.8333, 0.5, 0.4306], ["Ga", 0.0, 0.8333, 0.4306], ["Ga", 1.0, 0.3333, 0.4306], ["N", 0.0, 0.5, 0.417], ["N", 0.1667, 0.8333, 0.417], ["N", 0.0, 0.0, 0.417], ["N", 0.1667, 0.3333, 0.417], ["N", 0.3333, 0.6667, 0.417], ["N", 0.3333, 0.1667, 0.417], ["N", 0.5, 0.5, 0.417], ["N", 0.6667, 0.8333, 0.417], ["N", 0.5, 0.0, 0.417], ["N", 0.6667, 0.3333, 0.417], ["N", 0.8333, 0.6667, 0.417], ["N", 0.8333, 0.1667, 0.417], ["Ga", 0.0, 0.5, 0.3754], ["Ga", 0.1667, 0.8333, 0.3754], ["Ga", 0.0, 0.0, 0.3754], ["Ga", 0.1667, 0.3333, 0.3754], ["Ga", 0.3333, 0.6667, 0.3754], ["Ga", 0.3333, 0.1667, 0.3754], ["Ga", 0.5, 0.5, 0.3754], ["Ga", 0.6667, 0.8333, 0.3754], ["Ga", 0.5, 0.0, 0.3754], ["Ga", 0.6667, 0.3333, 0.3754], ["Ga", 0.8333, 0.6667, 0.3754], ["Ga", 0.8333, 0.1667, 0.3754], ["N", 0.1667, 0.6667, 0.3618], ["N", 0.3333, 1.0, 0.3618], ["N", 0.1667, 0.1667, 0.3618], ["N", 0.3333, 0.5, 0.3618], ["N", 0.5, 0.8333, 0.3618], ["N", 0.5, 0.3333, 0.3618], ["N", 0.6667, 0.6667, 0.3618], ["N", 0.8333, 1.0, 0.3618], ["N", 0.6667, 0.1667, 0.3618], ["N", 0.8333, 0.5, 0.3618], ["N", 0.0, 0.8333, 0.3618], ["N", 1.0, 0.3333, 0.3618], ["H", 0.3333, 1.0, 0.3401], ["H", 0.1667, 0.1667, 0.3401], ["H", 0.3333, 0.5, 0.3401], ["H", 0.5, 0.8333, 0.3401], ["H", 0.6667, 0.6667, 0.3401], ["H", 0.6667, 0.1667, 0.3401], ["H", 0.8333, 0.5, 0.3401], ["H", 0.0, 0.8333, 0.3401], ["H", 1.0, 0.3333, 0.3401], ["Ga", 0.0017, 0.5007, 0.0024], ["Ga", 0.1629, 0.8301, 0.998], ["Ga", 0.9966, 0.9944, 0.9992], ["Ga", 0.1701, 0.3307, 0.0092], ["Ga", 0.3328, 0.667, 0.9983], ["Ga", 0.3344, 0.1727, 0.997], ["Ga", 0.5068, 0.4988, 0.0014], ["Ga", 0.6646, 0.836, 0.9992], ["Ga", 0.5005, 0.0029, 0.002], ["Ga", 0.6662, 0.3285, 0.0025], ["Ga", 0.8355, 0.664, 0.9972], ["Ga", 0.8376, 0.1655, 0.9992], ["N", 0.1701, 0.6676, 0.0141], ["N", 0.3296, 0.0019, 0.0118], ["N", 0.1639, 0.1603, 0.0139], ["N", 0.3375, 0.5011, 0.0133], ["N", 0.4978, 0.8331, 0.0132], ["N", 0.5004, 0.3312, 0.0147], ["N", 0.6703, 0.6692, 0.0122], ["N", 0.8332, 0.9999, 0.0142], ["N", 0.6715, 0.1645, 0.0144], ["N", 0.8318, 0.4963, 0.0142], ["N", 0.9987, 0.8303, 0.0135], ["N", 0.0032, 0.334, 0.0142], ["Ga", 0.168, 0.6681, 0.0552], ["Ga", 0.3316, 0.9999, 0.0542], ["Ga", 0.1662, 0.1625, 0.056], ["Ga", 0.3362, 0.503, 0.056], ["Ga", 0.5003, 0.8334, 0.055], ["Ga", 0.4995, 0.3323, 0.0556], ["Ga", 0.669, 0.6681, 0.0545], ["Ga", 0.8335, 1.0, 0.055], ["Ga", 0.6677, 0.1663, 0.0557], ["Ga", 0.8328, 0.5004, 0.0554], ["Ga", 0.9997, 0.8323, 0.0546], ["Ga", 0.9979, 0.3331, 0.0564], ["N", 0.0, 0.5, 0.0688], ["N", 0.1667, 0.8333, 0.0688], ["N", 0.0, 0.0, 0.0688], ["N", 0.1667, 0.3333, 0.0688], ["N", 0.3333, 0.6667, 0.0688], ["N", 0.3333, 0.1667, 0.0688], ["N", 0.5, 0.5, 0.0688], ["N", 0.6667, 0.8333, 0.0688], ["N", 0.5, 0.0, 0.0688], ["N", 0.6667, 0.3333, 0.0688], ["N", 0.8333, 0.6667, 0.0688], ["N", 0.8333, 0.1667, 0.0688], ["Ga", 0.0, 0.5, 0.1104], ["Ga", 0.1667, 0.8333, 0.1104], ["Ga", 0.0, 0.0, 0.1104], ["Ga", 0.1667, 0.3333, 0.1104], ["Ga", 0.3333, 0.6667, 0.1104], ["Ga", 0.3333, 0.1667, 0.1104], ["Ga", 0.5, 0.5, 0.1104], ["Ga", 0.6667, 0.8333, 0.1104], ["Ga", 0.5, 0.0, 0.1104], ["Ga", 0.6667, 0.3333, 0.1104], ["Ga", 0.8333, 0.6667, 0.1104], ["Ga", 0.8333, 0.1667, 0.1104], ["N", 0.1667, 0.6667, 0.124], ["N", 0.3333, 1.0, 0.124], ["N", 0.1667, 0.1667, 0.124], ["N", 0.3333, 0.5, 0.124], ["N", 0.5, 0.8333, 0.124], ["N", 0.5, 0.3333, 0.124], ["N", 0.6667, 0.6667, 0.124], ["N", 0.8333, 1.0, 0.124], ["N", 0.6667, 0.1667, 0.124], ["N", 0.8333, 0.5, 0.124], ["N", 0.0, 0.8333, 0.124], ["N", 1.0, 0.3333, 0.124], ["Ga", 0.1667, 0.6667, 0.1655], ["Ga", 0.3333, 1.0, 0.1655], ["Ga", 0.1667, 0.1667, 0.1655], ["Ga", 0.3333, 0.5, 0.1655], ["Ga", 0.5, 0.8333, 0.1655], ["Ga", 0.5, 0.3333, 0.1655], ["Ga", 0.6667, 0.6667, 0.1655], ["Ga", 0.8333, 1.0, 0.1655], ["Ga", 0.6667, 0.1667, 0.1655], ["Ga", 0.8333, 0.5, 0.1655], ["Ga", 0.0, 0.8333, 0.1655], ["Ga", 1.0, 0.3333, 0.1655], ["N", 0.0, 0.5, 0.1791], ["N", 0.1667, 0.8333, 0.1791], ["N", 0.0, 0.0, 0.1791], ["N", 0.1667, 0.3333, 0.1791], ["N", 0.3333, 0.6667, 0.1791], ["N", 0.3333, 0.1667, 0.1791], ["N", 0.5, 0.5, 0.1791], ["N", 0.6667, 0.8333, 0.1791], ["N", 0.5, 0.0, 0.1791], ["N", 0.6667, 0.3333, 0.1791], ["N", 0.8333, 0.6667, 0.1791], ["N", 0.8333, 0.1667, 0.1791], ["Ga", 0.0, 0.5, 0.2207], ["Ga", 0.1667, 0.8333, 0.2207], ["Ga", 0.0, 0.0, 0.2207], ["Ga", 0.1667, 0.3333, 0.2207], ["Ga", 0.3333, 0.6667, 0.2207], ["Ga", 0.3333, 0.1667, 0.2207], ["Ga", 0.5, 0.5, 0.2207], ["Ga", 0.6667, 0.8333, 0.2207], ["Ga", 0.5, 0.0, 0.2207], ["Ga", 0.6667, 0.3333, 0.2207], ["Ga", 0.8333, 0.6667, 0.2207], ["Ga", 0.8333, 0.1667, 0.2207], ["N", 0.1667, 0.6667, 0.2343], ["N", 0.3333, 1.0, 0.2343], ["N", 0.1667, 0.1667, 0.2343], ["N", 0.3333, 0.5, 0.2343], ["N", 0.5, 0.8333, 0.2343], ["N", 0.5, 0.3333, 0.2343], ["N", 0.6667, 0.6667, 0.2343], ["N", 0.8333, 1.0, 0.2343], ["N", 0.6667, 0.1667, 0.2343], ["N", 0.8333, 0.5, 0.2343], ["N", 0.0, 0.8333, 0.2343], ["N", 1.0, 0.3333, 0.2343], ["H", 0.3333, 1.0, 0.256], ["H", 0.1667, 0.1667, 0.256], ["H", 0.3333, 0.5, 0.256], ["H", 0.5, 0.8333, 0.256], ["H", 0.6667, 0.6667, 0.256], ["H", 0.6667, 0.1667, 0.256], ["H", 0.8333, 0.5, 0.256], ["H", 0.0, 0.8333, 0.256], ["H", 1.0, 0.3333, 0.256], ["B", 0.6305, 0.3334, 0.8649], ["B", 0.0738, 0.0293, 0.6928], ["O", 0.9266, 0.9525, 0.6932], ["O", 0.6673, 0.3559, 0.636], ["O", 0.634, 0.2882, 0.9633], ["N", 0.304, 0.1481, 0.6374], ["N", 0.7325, 0.3248, 0.8515], ["N", 0.7734, 0.246, 0.7312], ["La", 0.5032, 0.6601, 0.9255], ["N", 0.5343, 0.356, 0.8777], ["B", 0.9861, 0.8168, 0.8145], ["La", 0.8188, 0.4649, 0.8076], ["N", 0.0653, 0.9684, 0.8195], ["O", 0.0125, 0.5213, 0.9624], ["O", 0.3362, 0.5379, 0.8598], ["O", 0.2189, 0.1242, 0.8566], ["O", 0.3913, 0.2317, 0.7998], ["O", 0.3466, 0.668, 0.9595], ["O", 0.8648, 0.1923, 0.635], ["La", 0.6825, 0.001, 0.836], ["O", 0.8337, 0.6967, 0.6325], ["B", 0.8237, 0.8163, 0.6339], ["O", 0.8266, 0.071, 0.8801], ["O", 0.5241, 0.8692, 0.9062], ["O", 0.8999, 0.7536, 0.7913], ["O", 0.1656, 0.8038, 0.6327], ["La", 0.285, 0.7675, 0.6912], ["O", 0.5253, 0.164, 0.9216], ["O", 0.6604, 0.5426, 0.8204], ["La", 0.2462, 0.9011, 0.8503], ["B", 0.0009, 0.6436, 0.9596], ["O", 0.2819, 0.6055, 0.6348], ["O", 0.1433, 0.1384, 0.6751], ["N", 0.1295, 0.348, 0.7422], ["O", 0.7486, 0.9668, 0.7923], ["O", 0.2197, 0.9308, 0.8989], ["B", 0.4999, 0.8807, 0.6518], ["N", 0.96, 0.9675, 0.9591], ["La", 0.2991, 0.3037, 0.7626], ["La", 0.719, 0.0813, 0.9226], ["N", 0.9651, 0.9642, 0.8684], ["O", 0.6327, 0.0982, 0.6931], ["O", 0.1607, 0.713, 0.7851], ["O", 0.2304, 0.6799, 0.8587], ["La", 0.2773, 0.6102, 0.8124], ["N", 0.035, 0.4101, 0.8217], ["N", 0.5166, 0.9885, 0.6362], ["B", 0.5436, 0.1639, 0.9502], ["N", 0.55, 0.43, 0.6888], ["O", 0.3316, 0.3967, 0.9268], ["N", 0.3931, 0.7729, 0.7666], ["B", 0.0818, 0.0261, 0.8497], ["N", 0.684, 0.8623, 0.958], ["La", 0.4935, 0.1787, 0.6651], ["La", 0.9774, 0.7209, 0.7474], ["O", 0.4508, 0.9673, 0.8263], ["La", 0.8916, 0.1093, 0.7573], ["B", 0.0735, 0.0737, 0.7989], ["B", 0.22, 0.2001, 0.6487], ["O", 0.2225, 0.5677, 0.9018], ["O", 0.4007, 0.5111, 0.7959], ["B", 0.7731, 0.3305, 0.7556], ["O", 0.919, 0.2143, 0.6969], ["O", 0.5071, 0.4841, 0.9615], ["O", 0.8404, 0.7158, 0.7071], ["B", 0.1852, 0.4317, 0.7201], ["La", 0.9706, 0.4696, 0.8726], ["N", 0.8629, 0.6305, 0.9581], ["La", 0.3266, 0.839, 0.9298], ["La", 0.7719, 0.0208, 0.6671], ["N", 0.3263, 0.2232, 0.959], ["O", 0.8914, 0.3383, 0.9112], ["La", 0.3059, 0.1817, 0.9063], ["O", 0.3377, 0.0029, 0.6977], ["N", 0.5028, 0.7976, 0.6718], ["B", 0.385, 0.3649, 0.9512], ["B", 0.5471, 0.4575, 0.7161], ["O", 0.0506, 0.1627, 0.9034], ["La", 0.7143, 0.462, 0.9243], ["B", 0.8642, 0.2951, 0.7062], ["B", 0.4932, 0.8793, 0.7518], ["O", 0.072, 0.0537, 0.7705], ["O", 0.2048, 0.7684, 0.7369], ["B", 0.2506, 0.7504, 0.7628], ["O", 0.8501, 0.4784, 0.7541], ["N", 0.212, 0.3203, 0.6385], ["B", 0.2715, 0.5961, 0.8744], ["O", 0.8745, 0.1925, 0.961], ["O", 0.9928, 0.7318, 0.8352], ["La", 0.7972, 0.5347, 0.6706], ["N", 0.0828, 0.2046, 0.8079], ["O", 0.5021, 0.0331, 0.9622], ["N", 0.246, 0.5133, 0.6969], ["N", 0.583, 0.9988, 0.741], ["B", 0.8229, 0.917, 0.9579], ["O", 0.7078, 0.6766, 0.908], ["O", 0.132, 0.9908, 0.7144], ["La", 0.7661, 0.7011, 0.8613], ["B", 0.0769, 0.6813, 0.6448], ["La", 0.4133, 0.3788, 0.8354], ["B", 0.0525, 0.3024, 0.8157], ["La", 0.4723, 0.0967, 0.7832], ["O", 0.6305, 0.7758, 0.8347], ["B", 0.2792, 0.0429, 0.7181], ["O", 0.8874, 0.4085, 0.6913], ["O", 0.6906, 0.8, 0.6332], ["La", 0.6468, 0.7106, 0.7888], ["La", 0.9805, 0.827, 0.9219], ["La", 0.0546, 0.3929, 0.6585], ["La", 0.4203, 0.5476, 0.6623], ["B", 0.9514, 0.0712, 0.8847], ["O", 0.3471, 0.1248, 0.7405], ["O", 0.9926, 0.5511, 0.6315], ["N", 0.1242, 0.782, 0.9582], ["O", 0.936, 0.9474, 0.6331], ["B", 0.8504, 0.8406, 0.7134], ["O", 0.8053, 0.8682, 0.7376], ["O", 0.536, 0.4827, 0.7422], ["N", 0.7038, 0.2612, 0.781], ["B", 0.6549, 0.1114, 0.7215], ["O", 0.06, 0.673, 0.6738], ["O", 0.9028, 0.6132, 0.8928], ["La", 0.0783, 0.3612, 0.9363]]}, "structure_after_r2scan": {"lattice_angstrom": [[9.567, 5.524, 0.0], [-9.567, 5.524, 0.0], [0.0, 0.0, 47.065]], "sites_fractional": [["Ga", 0.0025, 0.51, 0.5937], ["Ga", 0.1703, 0.8365, 0.5948], ["Ga", 0.9978, 0.0005, 0.5952], ["Ga", 0.1766, 0.3334, 0.5993], ["Ga", 0.3242, 0.6609, 0.5972], ["Ga", 0.3274, 0.1642, 0.5984], ["Ga", 0.5007, 0.4979, 0.5873], ["Ga", 0.6646, 0.8343, 0.5945], ["Ga", 0.5012, 0.0007, 0.5976], ["Ga", 0.6673, 0.3363, 0.5984], ["Ga", 0.8368, 0.6678, 0.5936], ["Ga", 0.8376, 0.1743, 0.5968], ["N", 0.1691, 0.6706, 0.5805], ["N", 0.3369, 0.0036, 0.5828], ["N", 0.163, 0.1649, 0.5822], ["N", 0.3346, 0.5003, 0.5816], ["N", 0.4955, 0.829, 0.5835], ["N", 0.4985, 0.3295, 0.5824], ["N", 0.6682, 0.668, 0.5812], ["N", 0.8304, 0.0032, 0.582], ["N", 0.668, 0.1704, 0.5835], ["N", 0.8303, 0.4997, 0.5817], ["N", 0.002, 0.8356, 0.5815], ["N", 0.0091, 0.3419, 0.584], ["Ga", 0.1673, 0.6675, 0.5402], ["Ga", 0.3342, 0.0008, 0.5416], ["Ga", 0.1665, 0.1668, 0.5414], ["Ga", 0.3307, 0.4998, 0.5403], ["Ga", 0.4985, 0.8328, 0.5416], ["Ga", 0.4997, 0.3297, 0.5406], ["Ga", 0.6683, 0.6685, 0.5395], ["Ga", 0.8336, 0.0015, 0.5409], ["Ga", 0.6668, 0.167, 0.542], ["Ga", 0.8323, 0.499, 0.5406], ["Ga", 0.0014, 0.8346, 0.5406], ["Ga", 0.0019, 0.3342, 0.542], ["N", 0.0, 0.5, 0.5274], ["N", 0.1667, 0.8333, 0.5274], ["N", 0.0, 0.0, 0.5274], ["N", 0.1667, 0.3333, 0.5274], ["N", 0.3333, 0.6667, 0.5274], ["N", 0.3333, 0.1667, 0.5274], ["N", 0.5, 0.5, 0.5274], ["N", 0.6667, 0.8333, 0.5274], ["N", 0.5, 0.0, 0.5274], ["N", 0.6667, 0.3333, 0.5274], ["N", 0.8333, 0.6667, 0.5274], ["N", 0.8333, 0.1667, 0.5274], ["Ga", 0.0, 0.5, 0.4858], ["Ga", 0.1667, 0.8333, 0.4858], ["Ga", 0.0, 0.0, 0.4858], ["Ga", 0.1667, 0.3333, 0.4858], ["Ga", 0.3333, 0.6667, 0.4858], ["Ga", 0.3333, 0.1667, 0.4858], ["Ga", 0.5, 0.5, 0.4858], ["Ga", 0.6667, 0.8333, 0.4858], ["Ga", 0.5, 0.0, 0.4858], ["Ga", 0.6667, 0.3333, 0.4858], ["Ga", 0.8333, 0.6667, 0.4858], ["Ga", 0.8333, 0.1667, 0.4858], ["N", 0.1667, 0.6667, 0.4722], ["N", 0.3333, 1.0, 0.4722], ["N", 0.1667, 0.1667, 0.4722], ["N", 0.3333, 0.5, 0.4722], ["N", 0.5, 0.8333, 0.4722], ["N", 0.5, 0.3333, 0.4722], ["N", 0.6667, 0.6667, 0.4722], ["N", 0.8333, 1.0, 0.4722], ["N", 0.6667, 0.1667, 0.4722], ["N", 0.8333, 0.5, 0.4722], ["N", 0.0, 0.8333, 0.4722], ["N", 1.0, 0.3333, 0.4722], ["Ga", 0.1667, 0.6667, 0.4306], ["Ga", 0.3333, 1.0, 0.4306], ["Ga", 0.1667, 0.1667, 0.4306], ["Ga", 0.3333, 0.5, 0.4306], ["Ga", 0.5, 0.8333, 0.4306], ["Ga", 0.5, 0.3333, 0.4306], ["Ga", 0.6667, 0.6667, 0.4306], ["Ga", 0.8333, 1.0, 0.4306], ["Ga", 0.6667, 0.1667, 0.4306], ["Ga", 0.8333, 0.5, 0.4306], ["Ga", 0.0, 0.8333, 0.4306], ["Ga", 1.0, 0.3333, 0.4306], ["N", 0.0, 0.5, 0.417], ["N", 0.1667, 0.8333, 0.417], ["N", 0.0, 0.0, 0.417], ["N", 0.1667, 0.3333, 0.417], ["N", 0.3333, 0.6667, 0.417], ["N", 0.3333, 0.1667, 0.417], ["N", 0.5, 0.5, 0.417], ["N", 0.6667, 0.8333, 0.417], ["N", 0.5, 0.0, 0.417], ["N", 0.6667, 0.3333, 0.417], ["N", 0.8333, 0.6667, 0.417], ["N", 0.8333, 0.1667, 0.417], ["Ga", 0.0, 0.5, 0.3754], ["Ga", 0.1667, 0.8333, 0.3754], ["Ga", 0.0, 0.0, 0.3754], ["Ga", 0.1667, 0.3333, 0.3754], ["Ga", 0.3333, 0.6667, 0.3754], ["Ga", 0.3333, 0.1667, 0.3754], ["Ga", 0.5, 0.5, 0.3754], ["Ga", 0.6667, 0.8333, 0.3754], ["Ga", 0.5, 0.0, 0.3754], ["Ga", 0.6667, 0.3333, 0.3754], ["Ga", 0.8333, 0.6667, 0.3754], ["Ga", 0.8333, 0.1667, 0.3754], ["N", 0.1667, 0.6667, 0.3618], ["N", 0.3333, 1.0, 0.3618], ["N", 0.1667, 0.1667, 0.3618], ["N", 0.3333, 0.5, 0.3618], ["N", 0.5, 0.8333, 0.3618], ["N", 0.5, 0.3333, 0.3618], ["N", 0.6667, 0.6667, 0.3618], ["N", 0.8333, 1.0, 0.3618], ["N", 0.6667, 0.1667, 0.3618], ["N", 0.8333, 0.5, 0.3618], ["N", 0.0, 0.8333, 0.3618], ["N", 1.0, 0.3333, 0.3618], ["H", 0.3333, 1.0, 0.3401], ["H", 0.1667, 0.1667, 0.3401], ["H", 0.3333, 0.5, 0.3401], ["H", 0.5, 0.8333, 0.3401], ["H", 0.6667, 0.6667, 0.3401], ["H", 0.6667, 0.1667, 0.3401], ["H", 0.8333, 0.5, 0.3401], ["H", 0.0, 0.8333, 0.3401], ["H", 1.0, 0.3333, 0.3401], ["Ga", 0.0009, 0.501, 0.0025], ["Ga", 0.1623, 0.8308, 0.9979], ["Ga", 0.9949, 0.9942, 0.9994], ["Ga", 0.1699, 0.3302, 0.0084], ["Ga", 0.3313, 0.6676, 0.9984], ["Ga", 0.3327, 0.1724, 0.9973], ["Ga", 0.5055, 0.4984, 0.0014], ["Ga", 0.6633, 0.8364, 0.9995], ["Ga", 0.4986, 0.0022, 0.0015], ["Ga", 0.6645, 0.3277, 0.0025], ["Ga", 0.835, 0.6644, 0.9974], ["Ga", 0.8364, 0.1653, 0.9995], ["N", 0.169, 0.6681, 0.0144], ["N", 0.3288, 0.002, 0.0121], ["N", 0.1623, 0.1597, 0.0143], ["N", 0.3368, 0.5012, 0.0135], ["N", 0.497, 0.8338, 0.0134], ["N", 0.4995, 0.3311, 0.015], ["N", 0.6694, 0.6691, 0.0124], ["N", 0.8322, 0.0, 0.0146], ["N", 0.6696, 0.1635, 0.0145], ["N", 0.8306, 0.4954, 0.0144], ["N", 0.9981, 0.8306, 0.0138], ["N", 0.0033, 0.3346, 0.0142], ["Ga", 0.1679, 0.6683, 0.0551], ["Ga", 0.3314, 0.9998, 0.0541], ["Ga", 0.1659, 0.1626, 0.0558], ["Ga", 0.3358, 0.5029, 0.0557], ["Ga", 0.5001, 0.8336, 0.0548], ["Ga", 0.4994, 0.3324, 0.0556], ["Ga", 0.6689, 0.6681, 0.0544], ["Ga", 0.8334, 1.0, 0.0551], ["Ga", 0.6672, 0.166, 0.0555], ["Ga", 0.8325, 0.5002, 0.0553], ["Ga", 0.9997, 0.8324, 0.0545], ["Ga", 0.9983, 0.3334, 0.0561], ["N", 0.0, 0.5, 0.0688], ["N", 0.1667, 0.8333, 0.0688], ["N", 0.0, 0.0, 0.0688], ["N", 0.1667, 0.3333, 0.0688], ["N", 0.3333, 0.6667, 0.0688], ["N", 0.3333, 0.1667, 0.0688], ["N", 0.5, 0.5, 0.0688], ["N", 0.6667, 0.8333, 0.0688], ["N", 0.5, 0.0, 0.0688], ["N", 0.6667, 0.3333, 0.0688], ["N", 0.8333, 0.6667, 0.0688], ["N", 0.8333, 0.1667, 0.0688], ["Ga", 0.0, 0.5, 0.1104], ["Ga", 0.1667, 0.8333, 0.1104], ["Ga", 0.0, 0.0, 0.1104], ["Ga", 0.1667, 0.3333, 0.1104], ["Ga", 0.3333, 0.6667, 0.1104], ["Ga", 0.3333, 0.1667, 0.1104], ["Ga", 0.5, 0.5, 0.1104], ["Ga", 0.6667, 0.8333, 0.1104], ["Ga", 0.5, 0.0, 0.1104], ["Ga", 0.6667, 0.3333, 0.1104], ["Ga", 0.8333, 0.6667, 0.1104], ["Ga", 0.8333, 0.1667, 0.1104], ["N", 0.1667, 0.6667, 0.124], ["N", 0.3333, 1.0, 0.124], ["N", 0.1667, 0.1667, 0.124], ["N", 0.3333, 0.5, 0.124], ["N", 0.5, 0.8333, 0.124], ["N", 0.5, 0.3333, 0.124], ["N", 0.6667, 0.6667, 0.124], ["N", 0.8333, 1.0, 0.124], ["N", 0.6667, 0.1667, 0.124], ["N", 0.8333, 0.5, 0.124], ["N", 0.0, 0.8333, 0.124], ["N", 1.0, 0.3333, 0.124], ["Ga", 0.1667, 0.6667, 0.1655], ["Ga", 0.3333, 1.0, 0.1655], ["Ga", 0.1667, 0.1667, 0.1655], ["Ga", 0.3333, 0.5, 0.1655], ["Ga", 0.5, 0.8333, 0.1655], ["Ga", 0.5, 0.3333, 0.1655], ["Ga", 0.6667, 0.6667, 0.1655], ["Ga", 0.8333, 1.0, 0.1655], ["Ga", 0.6667, 0.1667, 0.1655], ["Ga", 0.8333, 0.5, 0.1655], ["Ga", 0.0, 0.8333, 0.1655], ["Ga", 1.0, 0.3333, 0.1655], ["N", 0.0, 0.5, 0.1791], ["N", 0.1667, 0.8333, 0.1791], ["N", 0.0, 0.0, 0.1791], ["N", 0.1667, 0.3333, 0.1791], ["N", 0.3333, 0.6667, 0.1791], ["N", 0.3333, 0.1667, 0.1791], ["N", 0.5, 0.5, 0.1791], ["N", 0.6667, 0.8333, 0.1791], ["N", 0.5, 0.0, 0.1791], ["N", 0.6667, 0.3333, 0.1791], ["N", 0.8333, 0.6667, 0.1791], ["N", 0.8333, 0.1667, 0.1791], ["Ga", 0.0, 0.5, 0.2207], ["Ga", 0.1667, 0.8333, 0.2207], ["Ga", 0.0, 0.0, 0.2207], ["Ga", 0.1667, 0.3333, 0.2207], ["Ga", 0.3333, 0.6667, 0.2207], ["Ga", 0.3333, 0.1667, 0.2207], ["Ga", 0.5, 0.5, 0.2207], ["Ga", 0.6667, 0.8333, 0.2207], ["Ga", 0.5, 0.0, 0.2207], ["Ga", 0.6667, 0.3333, 0.2207], ["Ga", 0.8333, 0.6667, 0.2207], ["Ga", 0.8333, 0.1667, 0.2207], ["N", 0.1667, 0.6667, 0.2343], ["N", 0.3333, 1.0, 0.2343], ["N", 0.1667, 0.1667, 0.2343], ["N", 0.3333, 0.5, 0.2343], ["N", 0.5, 0.8333, 0.2343], ["N", 0.5, 0.3333, 0.2343], ["N", 0.6667, 0.6667, 0.2343], ["N", 0.8333, 1.0, 0.2343], ["N", 0.6667, 0.1667, 0.2343], ["N", 0.8333, 0.5, 0.2343], ["N", 0.0, 0.8333, 0.2343], ["N", 1.0, 0.3333, 0.2343], ["H", 0.3333, 1.0, 0.256], ["H", 0.1667, 0.1667, 0.256], ["H", 0.3333, 0.5, 0.256], ["H", 0.5, 0.8333, 0.256], ["H", 0.6667, 0.6667, 0.256], ["H", 0.6667, 0.1667, 0.256], ["H", 0.8333, 0.5, 0.256], ["H", 0.0, 0.8333, 0.256], ["H", 1.0, 0.3333, 0.256], ["B", 0.6197, 0.3503, 0.8662], ["B", 0.0748, 0.0454, 0.6932], ["O", 0.9282, 0.9705, 0.6915], ["O", 0.6628, 0.3633, 0.6365], ["O", 0.6275, 0.2843, 0.9639], ["N", 0.3023, 0.1545, 0.6374], ["N", 0.7276, 0.3507, 0.8536], ["N", 0.7675, 0.26, 0.7319], ["La", 0.5014, 0.659, 0.9265], ["N", 0.5217, 0.3679, 0.8796], ["B", 0.9651, 0.8152, 0.8172], ["La", 0.8117, 0.4784, 0.8074], ["N", 0.0446, 0.9656, 0.8218], ["O", 0.0147, 0.5245, 0.963], ["O", 0.314, 0.5301, 0.8595], ["O", 0.2021, 0.1288, 0.8576], ["O", 0.369, 0.2283, 0.8009], ["O", 0.3447, 0.6692, 0.96], ["O", 0.8599, 0.1978, 0.6353], ["La", 0.669, 0.9941, 0.8378], ["O", 0.8309, 0.7037, 0.6329], ["B", 0.8256, 0.8262, 0.6343], ["O", 0.8191, 0.0809, 0.8805], ["O", 0.5216, 0.8681, 0.9073], ["O", 0.8763, 0.7524, 0.7943], ["O", 0.166, 0.8099, 0.633], ["La", 0.2828, 0.7675, 0.6997], ["O", 0.5196, 0.1647, 0.9218], ["O", 0.6392, 0.5396, 0.8209], ["La", 0.2339, 0.9025, 0.8481], ["B", 0.0013, 0.6459, 0.96], ["O", 0.2775, 0.6047, 0.634], ["O", 0.1559, 0.1556, 0.6766], ["N", 0.115, 0.3515, 0.7447], ["O", 0.728, 0.9612, 0.7932], ["O", 0.2151, 0.9343, 0.8979], ["B", 0.4826, 0.884, 0.6532], ["N", 0.9565, 0.9671, 0.9598], ["La", 0.2861, 0.3019, 0.763], ["La", 0.7107, 0.0819, 0.9234], ["N", 0.9507, 0.9633, 0.8711], ["O", 0.6234, 0.107, 0.6948], ["O", 0.1725, 0.7576, 0.7931], ["O", 0.2214, 0.6829, 0.8592], ["La", 0.2533, 0.6015, 0.8123], ["N", 0.0179, 0.4072, 0.8218], ["N", 0.5156, 0.9966, 0.6373], ["B", 0.5356, 0.1616, 0.9503], ["N", 0.5503, 0.4414, 0.6892], ["O", 0.3218, 0.3958, 0.9283], ["N", 0.3853, 0.7896, 0.7691], ["B", 0.065, 0.0256, 0.8517], ["N", 0.6812, 0.8654, 0.9588], ["La", 0.4863, 0.1848, 0.6666], ["La", 0.9713, 0.7655, 0.7503], ["O", 0.45, 0.9846, 0.8288], ["La", 0.8756, 0.1139, 0.7591], ["B", 0.0513, 0.0647, 0.7999], ["B", 0.2202, 0.2085, 0.6489], ["O", 0.2196, 0.575, 0.9026], ["O", 0.3814, 0.508, 0.7962], ["B", 0.7714, 0.3513, 0.7556], ["O", 0.9067, 0.2171, 0.6978], ["O", 0.5021, 0.4812, 0.962], ["O", 0.8494, 0.7344, 0.7054], ["B", 0.1743, 0.4326, 0.7222], ["La", 0.9614, 0.4687, 0.8728], ["N", 0.8626, 0.6302, 0.9591], ["La", 0.3147, 0.8299, 0.9272], ["La", 0.756, 0.0276, 0.6677], ["N", 0.318, 0.2214, 0.9598], ["O", 0.8779, 0.3425, 0.9127], ["La", 0.2988, 0.1821, 0.9059], ["O", 0.3265, 0.0039, 0.6989], ["N", 0.4867, 0.8029, 0.6736], ["B", 0.3776, 0.363, 0.9518], ["B", 0.5413, 0.4668, 0.7165], ["O", 0.0403, 0.1699, 0.9042], ["La", 0.7169, 0.4581, 0.9246], ["B", 0.855, 0.3014, 0.7066], ["B", 0.4889, 0.8924, 0.754], ["O", 0.052, 0.0367, 0.7718], ["O", 0.1962, 0.8018, 0.7437], ["B", 0.2488, 0.7837, 0.7688], ["O", 0.8485, 0.4986, 0.7547], ["N", 0.2095, 0.3266, 0.6386], ["B", 0.2605, 0.5977, 0.8745], ["O", 0.8715, 0.1929, 0.9616], ["O", 0.9713, 0.7289, 0.8375], ["La", 0.7994, 0.5452, 0.6713], ["N", 0.0517, 0.1935, 0.8068], ["O", 0.4929, 0.0298, 0.962], ["N", 0.2389, 0.5135, 0.699], ["N", 0.5803, 0.0108, 0.7428], ["B", 0.8198, 0.9178, 0.9586], ["O", 0.7045, 0.675, 0.9097], ["O", 0.1265, 0.0057, 0.7159], ["La", 0.7483, 0.6897, 0.8624], ["B", 0.0867, 0.686, 0.6455], ["La", 0.3957, 0.3781, 0.8364], ["B", 0.0303, 0.2962, 0.8154], ["La", 0.4727, 0.11, 0.785], ["O", 0.6133, 0.7692, 0.8369], ["B", 0.2732, 0.05, 0.7193], ["O", 0.8808, 0.4136, 0.691], ["O", 0.6928, 0.8128, 0.634], ["La", 0.6232, 0.7046, 0.7905], ["La", 0.9761, 0.8283, 0.9216], ["La", 0.0511, 0.3978, 0.6598], ["La", 0.4142, 0.5541, 0.6639], ["B", 0.941, 0.0757, 0.8857], ["O", 0.3448, 0.1338, 0.7412], ["O", 0.9942, 0.5571, 0.6319], ["N", 0.1241, 0.7845, 0.9586], ["O", 0.9399, 0.9552, 0.6331], ["B", 0.8535, 0.8571, 0.7111], ["O", 0.8084, 0.8807, 0.7358], ["O", 0.5237, 0.491, 0.7423], ["N", 0.6987, 0.2785, 0.781], ["B", 0.6486, 0.1239, 0.7231], ["O", 0.077, 0.6728, 0.6745], ["O", 0.9056, 0.6168, 0.895], ["La", 0.0714, 0.3616, 0.9361]]}, "definitions": "The barrier for holes is the channel's valence edge less the insulator's, and that for electrons is the insulator's conduction edge less the channel's. By our own rule, the glass's valence edge passes over one filled level for every 20 anions, which in oxides usually puts it 0.2 to 0.7 eV under the highest, and with nitrogen can put it further. Its conduction edge passes over up to as many empty levels that are spread over fewer than ten atoms.", "run_times": ["r²SCAN and HSE06 on the channel's crystal (4 atoms): 11 s on 16 vCPUs (Intel Xeon).", "melt, quench and vibrations of the glass with PET-MAD, 6 runs (106 atoms): 2,447 to 2,637 s each on 4 vCPUs (AMD EPYC).", "r²SCAN relaxation of the glass in the DFT code, 6 runs (106 atoms): 281 to 1,489 s each on 16 vCPUs (AMD EPYC, Intel Xeon).", "levels of the glass in the DFT code, once with HSE06 and twice with dielectric-dependent PBE0, 6 runs (106 atoms): 204 to 820 s each on 16 vCPUs (AMD EPYC, Intel Xeon).", "melt and quench of the insulator on the channel with PET-MAD, 10 runs (291 atoms): 855 to 1,903 s each on 16 vCPUs (AMD EPYC, Intel Xeon).", "r²SCAN relaxation of the stack in the DFT code, 10 runs (381 atoms): 616 to 1,017 s each on 16 vCPUs (AMD EPYC, Intel Xeon)."]}